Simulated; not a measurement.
{"title": "an adsorbed RuCl taking Cl from the terrace, and leaving as RuCl₂, on Ru(10-10) with 6 Cl on the cell's terrace", "sort": "a metal adatom's uptake of a ligand, and its desorption", "process": "chemical etching, by neutral molecules or atoms in a vacuum, with no ions, light or solvent", "equation": "*RuCl + *Cl → RuCl₂(g)", "notation": "A star marks an atom or group that is bound to the metal, and (g) one molecule in the gas. The adatom is written with every ligand that touches it, whether or not that also touches the terrace.", "surface": "Ru(10-10), with one Ru adatom as *RuCl, and 6 further Cl on the terrace in each cell (6.5 per nm²). A learned potential relaxed 240 arrangements, and DFT 3 of the lowest that have just those ligands on the adatom, a further Cl near it and a whole terrace. The lowest that kept those ligands and the terrace in DFT is used, and another form may be lower.", "series": [{"series": "A metal's adatom takes a ligand from the terrace and desorbs (the element that it takes: Cl; the atoms of that element that it already has: 1; its other ligands, which are O atoms: 0; the atoms of that element on the cell's terrace: 6)", "what_changes": "the metal and its face", "here": "Ru on Ru(10-10)"}, {"series": "A metal's adatom takes a ligand from the terrace and desorbs (the metal and its face: Ru on Ru(10-10); the element that it takes: Cl; its other ligands, which are O atoms: 0; the atoms of that element on the cell's terrace: 6)", "what_changes": "the atoms of that element that it already has", "here": 1}, {"series": "A metal's adatom takes a ligand from the terrace and desorbs (the metal and its face: Ru on Ru(10-10); the element that it takes: Cl; the atoms of that element that it already has: 1; the atoms of that element on the cell's terrace: 6)", "what_changes": "its other ligands, which are O atoms", "here": 0}, {"series": "A metal's adatom takes a ligand from the terrace and desorbs (the metal and its face: Ru on Ru(10-10); the element that it takes: Cl; the atoms of that element that it already has: 1; its other ligands, which are O atoms: 0)", "what_changes": "the atoms of that element on the cell's terrace", "here": 6}], "method": {"slab": "The slab was cut from the bulk crystal, with 8 atomic layers. The lowest 4 are held at the bulk's places. For this record DFT relaxed all but the 32 held atoms of the slab's 72 (Ru₆₅Cl₇), in a periodic cell of 10.79 by 10.07 Å at 122° (0.92 nm²) that is 25 Å high.", "dft": "Plane-wave PAW DFT, with a cutoff of 510 eV (around which the plane waves fade out), a 3×3 mesh of k-points centred on Γ, Gaussian smearing of 0.2 eV and a dipole correction. Each gas is one molecule in a box, at the same cutoff. Structures were converged on r²SCAN+rVV10's own forces, to 0.03 eV/Å unless a doubt says otherwise, by our optimiser, in which a learned potential only chooses the next point. Each energy is then a single point with a search for lower electronic states, magnetic ones included.", "search": "Paths were searched with the potential PET-MAD (PET-MAD-S 1.6, learned from r²SCAN without spin), with D3(BJ) added. From 8 choices of reacting atoms it relaxed 434 poses with the bonds half made, tried to climb from 34 of them to saddles, and drove the bonds from 40 other starts, and found 38 paths, repeats included. The choices were of these sorts: with Cl pulled along the terrace; with Cl pulled off the terrace. 6 of the lowest paths were then tried in DFT. The record gives the lowest, preferring those without side reactions. Each saddle has a negative curvature in DFT, and was followed down on both sides. A lower path, or another reaction altogether, may exist. Beside those counts, a second search from 62 new starts, with another learned potential, offered DFT two further paths.", "zero_point_terms": "They are harmonic, from the vibrations of 13 atoms at and around the reacting bonds, with all the others held.", "warnings": "The optimiser's points go through the program's interface for dynamics, which can warn of a trajectory's energy whenever the search jumps to an unrelated structure. A real change of electronic state at a given structure shows against its single point, and is then listed as a doubt."}, "known_errors": ["This sort of step hasn't been checked against measurements. In a related check of 14 measured bonds of H, O, Cl and I atoms to metals, r²SCAN+rVV10 overbound by a mean 12% (28% in the four with a halogen), where RPBE erred by 5%.", "In 25 such steps whose site and path were searched again, from other seeds and harder, the barrier moved by a mean 0.09 eV (16%). It fell by 0.1 to 0.2 eV in four, and rose by 0.1 to 0.5 eV in six. ", "Energies are electronic ones, extrapolated to no smearing, with no zero-point, thermal or entropy terms and no spin–orbit coupling. They hold for this slab and coverage, and the slab's size wasn't varied for this case.", "The adatom stands for one that a step edge, an ion or earlier etching has supplied, and the cost of making it isn't included. Real metals often etch through a thicker reacted layer, or as dimers and trimers, which weren't calculated."], "doubts": ["The leaving molecule has an open shell, for which semilocal DFT without spin–orbit coupling is less sure. That bears only on the energies to the gas.", "Some of these results are doubtful; see the notes after them."], "reacting_bonds": {"mechanism_searched": "The adatom binds one more Cl, which may also stay bound to the terrace. The path ends at the adsorbed RuCl₂, if that has a minimum, and the desorption is then given only as an energy.", "bonds_to_form": ["Ru65–Cl67"], "bonds_free_to_break_or_stay": ["Ru63–Cl67", "Ru50–Cl67"]}, "outcome": "One saddle was found on the path. The step's largest rise is from the path's end to the products apart. At the path's end the new ligand is on 2 terrace atoms.", "values": [{"quantity": "barrier", "definition": "The energy of the saddle less that of the surface before the step.", "eV": {"r²SCAN+rVV10": 0.02, "rev-vdW-DF2": 0.03, "RPBE": 0.0}, "agreement": "The slab's 2 methods with dispersion span 0.01 eV.", "zero_point_term_to_add_eV": {"r²SCAN+rVV10": -0.01}}, {"quantity": "reverse barrier", "definition": "The energy of the saddle less that of the path's end.", "eV": {"r²SCAN+rVV10": 0.05, "rev-vdW-DF2": 0.02, "RPBE": 0.02}, "agreement": "The slab's 2 methods with dispersion span 0.03 eV.", "zero_point_term_to_add_eV": {"r²SCAN+rVV10": -0.01}}, {"quantity": "largest rise", "definition": "Each method's own largest rise from one state to a later one, between the reactants and the products, among the states that it calculated. In r²SCAN+rVV10 it's from the path's end to the products apart.", "eV": {"r²SCAN+rVV10": 4.87, "rev-vdW-DF2": 5.11, "RPBE": 3.08}, "agreement": "The slab's 2 methods with dispersion span 0.24 eV, or 5% of r²SCAN+rVV10's value.", "zero_point_term_to_add_eV": {"r²SCAN+rVV10": -0.05}}, {"quantity": "reaction energy", "definition": "The energy of the products apart less that of the surface before the step. It's negative where the step releases energy. The surface after is the lowest of 3 relaxed forms.", "eV": {"r²SCAN+rVV10": 4.85, "rev-vdW-DF2": 5.11, "RPBE": 3.05}, "agreement": "The slab's 2 methods with dispersion agree on the sign, and span 0.26 eV, or 5% of r²SCAN+rVV10's value. RPBE, without dispersion, has the same sign as r²SCAN+rVV10.", "zero_point_term_to_add_eV": {"r²SCAN+rVV10": -0.05}}, {"quantity": "reaction energy before anything leaves", "definition": "The energy of the path's end less that of the surface before the step. The path's end may not be the adsorbed product's lowest form.", "eV": {"r²SCAN+rVV10": -0.02, "rev-vdW-DF2": 0.02, "RPBE": -0.03}, "agreement": "The slab's 2 methods with dispersion lie on both sides of zero, and span 0.04 eV.", "zero_point_term_to_add_eV": {"r²SCAN+rVV10": 0.0}}, {"quantity": "desorption energy of what leaves", "definition": "The energy of the products apart less that of the path's end. It includes the surface's relaxation afterwards, and no barrier to it was searched for. The path's end may not be the adsorbed product's lowest form.", "eV": {"r²SCAN+rVV10": 4.87, "rev-vdW-DF2": 5.09, "RPBE": 3.08}, "agreement": "The slab's 2 methods with dispersion agree on the sign, and span 0.22 eV, or 5% of r²SCAN+rVV10's value. RPBE, without dispersion, has the same sign as r²SCAN+rVV10.", "zero_point_term_to_add_eV": {"r²SCAN+rVV10": -0.05}}, {"quantity": "reaction energy to the lowest adsorbed product found", "definition": "The energy of the lowest adsorbed product found, less that of the surface before the step. It came from a later check, which compared the minima that DFT had already met with any new ones that a learned potential proposed and DFT relaxed. No path to it is given. In it the adatom is on 4 terrace atoms, and has Cl at 2.41 Å (on 1 terrace atom) and Cl at 2.42 Å (on 1 terrace atom).", "eV": {"r²SCAN+rVV10": -0.26, "rev-vdW-DF2": -0.17, "RPBE": -0.12}, "agreement": "The slab's 2 methods with dispersion agree on the sign, and span 0.09 eV, or 35% of r²SCAN+rVV10's value. RPBE, without dispersion, has the same sign as r²SCAN+rVV10."}, {"quantity": "desorption energy from the lowest adsorbed product found", "definition": "The energy of the products apart less that of this adsorbed product. No barrier to it was searched for.", "eV": {"r²SCAN+rVV10": 5.11, "rev-vdW-DF2": 5.28, "RPBE": 3.17}, "agreement": "The slab's 2 methods with dispersion agree on the sign, and span 0.17 eV, or 3% of r²SCAN+rVV10's value. RPBE, without dispersion, has the same sign as r²SCAN+rVV10."}], "rate_constants": {"about": "log₁₀ of rates in s⁻¹ over one saddle at one site, by harmonic transition-state theory. Each takes its method's energies, and r²SCAN+rVV10's quantum vibrations of the atoms that the zero-point terms cover, with those under 50 cm⁻¹ raised to that. The spread is that of the methods with dispersion. It isn't the whole error, since tunnelling, other paths, anharmonic motion and the other atoms' entropy are left out. None is given where a barrier is too low for the theory, or from a molecule that the method binds by under 3kT. They haven't been checked against measurements, and aren't rates of growth or etching.", "tables": [{"of": "Backwards from the path's end over the saddle.", "rates": [{"celsius": 25, "log10_per_second": {"r²SCAN+rVV10": 11.8, "rev-vdW-DF2": null, "RPBE": null}}, {"celsius": 250, "log10_per_second": {"r²SCAN+rVV10": 12.1, "rev-vdW-DF2": null, "RPBE": null}}, {"celsius": 600, "log10_per_second": {"r²SCAN+rVV10": 12.3, "rev-vdW-DF2": null, "RPBE": null}}]}]}, "notes": ["In the surface after the step the other adsorbed Cl atoms are in the lowest arrangement that was relaxed for this record, so the energies to the gas include their rearranging.", "rev-vdW-DF2's values are less sure, since the program warned of the path's end (unconfirmed state).", "In rev-vdW-DF2 the atoms' moments differ much from r²SCAN+rVV10's in the surface before the step, the saddle, the path's end and the surface after the step.", "RPBE's values are less sure, since the program warned of the surface before the step and the path's end (unconfirmed state).", "In RPBE the atoms' moments differ much from r²SCAN+rVV10's in the surface before the step, the saddle, the path's end and the surface after the step."], "states": {"about": "All of these are r²SCAN+rVV10's, unless a key names another method. An atom's number is its place in the cell, and a bonded neighbour is any atom within about 1.3 times the sum of the covalent radii, which at a saddle can be a mere contact. Energies count from the surface before the step, with any arriving gas far away. An imaginary wavenumber is from DFT's curvature along a direction that the optimiser's model gave, so its size is a lower limit. Atoms' moments are Hirshfeld's. Where a molecule has no bound empty level, its LUMO is a state of its box. A d band's centre is taken from 10 eV below the Fermi level to 5 eV above. The dipole is the whole cell's, and is positive where its positive end is on top.", "in_order": [{"state": "the surface before the step", "is": "a minimum", "energy_eV": 0.0, "lengths_Å": {"Ru65–Cl67": 3.61, "Ru63–Cl67": 2.45, "Ru50–Cl67": 2.53}, "bonded_neighbours_Å": {"Ru50": "Cl67 2.53, 10 Ru at 2.61 to 2.70", "Ru63": "Cl69 2.43, Cl67 2.45, 8 Ru at 2.61 to 2.74", "Ru65": "Cl66 2.23, Ru61 2.52, Ru60 2.52, Ru53 2.53, Ru55 2.55", "Cl67": "Ru63 2.45, Ru61 2.45, Ru50 2.53"}, "bader_charges_e": {"Ru50": 0.13, "Ru63": 0.25, "Ru65": 0.37, "Cl67": -0.45}, "moments_muB": {"cell": 0.52, "Ru50": -0.05, "Ru63": -0.01, "Ru65": 1.22, "Cl67": 0.01}, "work_function_eV": 5.44, "d_band_centres_from_the_fermi_level_eV": {"Ru50": -2.09, "Ru63": -1.96, "Ru65": -1.65}, "cell's_moment_by_method_muB": {"r²SCAN+rVV10": 0.5, "rev-vdW-DF2": 0.0, "RPBE": 0.0}, "dipole_e_Å": -0.28}, {"state": "the path's start", "is": "a minimum", "energy_eV": 0.0, "lengths_Å": {"Ru65–Cl67": 3.6, "Ru63–Cl67": 2.45, "Ru50–Cl67": 2.53}}, {"state": "the saddle", "is": "a saddle", "energy_eV": 0.02, "lengths_Å": {"Ru65–Cl67": 3.24, "Ru63–Cl67": 2.46, "Ru50–Cl67": 2.94}, "angles_deg": {"Ru63–Cl67–Ru65": 79, "Ru50–Cl67–Ru65": 107}, "imaginary_wavenumber_per_cm": 44, "bonded_neighbours_Å": {"Ru50": "10 Ru at 2.60 to 2.70", "Ru63": "Cl69 2.45, Cl67 2.46, 8 Ru at 2.60 to 2.77", "Ru65": "Cl66 2.24, Ru60 2.52, Ru53 2.53, Ru55 2.54, Ru61 2.54", "Cl67": "Ru61 2.41, Ru63 2.46"}, "bader_charges_e": {"Ru50": 0.09, "Ru63": 0.26, "Ru65": 0.4, "Cl67": -0.47}, "moments_muB": {"cell": 0.55, "Ru50": -0.06, "Ru63": -0.02, "Ru65": 1.29, "Cl67": 0.01}, "work_function_eV": 5.48, "dipole_e_Å": -0.3}, {"state": "the path's end", "is": "a minimum", "energy_eV": -0.02, "lengths_Å": {"Ru65–Cl67": 2.64, "Ru63–Cl67": 2.58, "Ru50–Cl67": 3.43}, "bonded_neighbours_Å": {"Ru50": "10 Ru at 2.57 to 2.70", "Ru63": "Cl69 2.49, Cl67 2.58, 8 Ru at 2.57 to 2.79", "Ru65": "Cl66 2.25, Cl67 2.64, Ru53 2.53, Ru61 2.53, Ru55 2.56, Ru60 2.57", "Cl67": "Ru61 2.39, Ru63 2.58, Ru65 2.64"}, "bader_charges_e": {"Ru50": 0.05, "Ru63": 0.23, "Ru65": 0.47, "Cl67": -0.47}, "moments_muB": {"cell": 0.55, "Ru50": -0.07, "Ru63": -0.06, "Ru65": 1.31, "Cl67": 0.03}, "work_function_eV": 5.49, "dipole_e_Å": -0.31}, {"state": "the surface after the step", "is": "a minimum", "bonded_neighbours_Å": {"Ru50": "10 Ru at 2.59 to 2.69", "Ru63": "Cl70 2.43, 8 Ru at 2.55 to 2.68"}, "bader_charges_e": {"Ru50": 0.07, "Ru63": 0.11}, "moments_muB": {"cell": 0.0, "Ru50": 0.0, "Ru63": -0.43}, "work_function_eV": 5.16, "cell's_moment_by_method_muB": {"r²SCAN+rVV10": 0.0, "rev-vdW-DF2": 0.0, "RPBE": 0.0}, "dipole_e_Å": -0.14}, {"state": "the leaving gas", "is": "a molecule of RuCl₂", "lengths_Å": {"Ru65–Cl67": 2.23}, "bonded_neighbours_Å": {"Ru65": "Cl66 2.23, Cl67 2.23", "Cl67": "Ru65 2.23"}, "bader_charges_e": {"Ru65": 1.02, "Cl67": -0.51}, "moments_muB": {"molecule": 4.0, "Ru65": 3.38, "Cl66": 0.31, "Cl67": 0.31}, "homo_lumo_gap_eV": {"r²SCAN+rVV10": 1.46}}]}, "structures": {"about": "Positions in Å of the reacting groups and the atoms that hold them, with the vacuum along +z. The minima and saddles are r²SCAN+rVV10's. The slab is periodic in its plane, so two bonded atoms may be printed a cell apart.", "the path's start": "Ru50 1.34 9.55 13.00; Ru53 -1.34 5.34 12.99; Ru55 1.34 5.29 12.99; Ru60 0.01 3.23 13.73; Ru61 -0.01 7.40 13.73; Ru63 2.68 7.44 13.77; Ru65 0.02 5.31 15.15; Cl66 0.07 5.30 17.38; Cl67 1.29 8.67 15.37", "the saddle": "Ru50 1.35 9.56 12.96; Ru53 -1.33 5.34 13.00; Ru55 1.34 5.29 13.00; Ru60 0.01 3.22 13.74; Ru61 0.00 7.41 13.72; Ru63 2.65 7.47 13.78; Ru65 0.01 5.32 15.15; Cl66 -0.23 4.80 17.32; Cl67 1.21 8.29 15.61", "the path's end": "Ru50 1.36 9.56 12.95; Ru53 -1.33 5.34 13.00; Ru55 1.35 5.28 13.00; Ru60 0.01 3.23 13.76; Ru61 -0.01 7.43 13.69; Ru63 2.63 7.49 13.78; Ru65 -0.02 5.37 15.17; Cl66 -0.51 4.60 17.23; Cl67 1.05 7.70 15.81"}, "notes_on_the_results": {"doubts": ["Another form of this site took a further ligand with no barrier as DFT relaxed it, and ended 0.25 eV below the one that is used.", "In r²SCAN+rVV10 this slab is slightly lower with weak magnetic moments, which are probably an artefact of the functional.", "The program warned of the electronic state or energy of the surface before the step (unconfirmed state).", "The program warned of the electronic state or energy of the path's start (unconfirmed state).", "The program warned of the electronic state or energy of the path's end (unconfirmed state).", "The program warned of the electronic state or energy of the surface after the step (unconfirmed state)."]}, "run_times": ["search for an adatom's site with the learned potential PET-MAD and D3(BJ), 2 runs (72 atoms): 381 to 508 s each on 16 vCPUs (Intel Xeon).", "r²SCAN+rVV10 relaxation, with the learned potential PET-MAD choosing the steps, 14 runs (69 to 72 atoms): 321 to 2,451 s each on 16 vCPUs (AMD EPYC, AMD EPYC 9755, Intel Xeon, Intel Xeon 6975P-C).", "r²SCAN+rVV10 single point, with a search for lower electronic states, 17 runs (69 to 72 atoms): 1,950 to 7,145 s each on 16 vCPUs (AMD EPYC 9755, Intel Xeon, Intel Xeon 6975P-C).", "r²SCAN+rVV10 relaxations of a molecule in the DFT code, from several shapes and spins (3 atoms): 1,335 s on 8 vCPUs (AMD EPYC).", "starts for a second search with the learned potential PET-MAD and D3(BJ), 2 runs (72 atoms): 144 to 145 s each on 8 vCPUs (Intel Xeon).", "searches for saddles and their ends with a learned potential, and not DFT, 2 runs (72 atoms): 14 to 33 s each on one shared H100.", "single points on a second search's paths with the learned potential PET-MAD and D3(BJ), 2 runs (72 atoms): 51 to 61 s each on 4 vCPUs (AMD EPYC).", "search for the step's paths with the learned potential PET-MAD and D3(BJ), 2 runs (72 atoms): 664 to 1,823 s each on 16 vCPUs (AMD EPYC, Intel Xeon).", "r²SCAN+rVV10 search for saddles and their ends in the DFT code, with the learned potential PET-MAD choosing the steps (72 atoms): 20,146 s on 16 vCPUs (AMD EPYC).", "relaxations with the learned potential PET-MAD and D3(BJ) (69 atoms): 382 s on 8 vCPUs (AMD EPYC).", "r²SCAN+rVV10 relaxation of a molecule in the DFT code, with the learned potential PET-MAD choosing the steps, 2 runs (3 atoms): 97 to 153 s each on 8 vCPUs (AMD EPYC, AMD EPYC 9755).", "r²SCAN+rVV10 single point of a molecule in the DFT code, with a search for lower electronic states, 2 runs (3 atoms): 40 to 51 s each on 8 vCPUs (AMD EPYC, AMD EPYC 9755).", "rev-vdW-DF2 single point of a molecule in the DFT code, with a search for lower electronic states (3 atoms): 29 s on 8 vCPUs (AMD EPYC 9755).", "RPBE single point of a molecule in the DFT code, with a search for lower electronic states (3 atoms): 12 s on 8 vCPUs (AMD EPYC 9755).", "rev-vdW-DF2 single point, with a search for lower electronic states, 2 runs (72 atoms): 463 to 699 s each on 16 vCPUs (AMD EPYC 9755, Intel Xeon 6975P-C).", "RPBE single point, with a search for lower electronic states, 2 runs (72 atoms): 1,119 to 1,134 s each on 16 vCPUs (AMD EPYC 9755, Intel Xeon 6975P-C).", "rev-vdW-DF2 single points on 3 structures in the DFT code, with a search for lower electronic states (72 atoms): 2,640 s on 16 vCPUs (Intel Xeon 6975P-C).", "RPBE single points on 3 structures in the DFT code, with a search for lower electronic states (72 atoms): 2,224 s on 16 vCPUs (Intel Xeon 6975P-C).", "r²SCAN+rVV10 force constants by finite differences in the DFT code, 4 runs (69 to 72 atoms): 6,462 to 7,666 s each on 16 vCPUs (Intel Xeon 6975P-C).", "r²SCAN+rVV10 force constants by finite differences in the DFT code (3 atoms): 122 s on 8 vCPUs (AMD EPYC 9755)."]}